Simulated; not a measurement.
{"formula": "GaN", "space_group": "P6_3mc", "property": "an error bar on a formation energy", "method": {"name": "BEEF-vdW's ensemble, starting from the crystal as relaxed in r²SCAN", "program": "VASP 6.6.1", "settings": {"compare": "elements"}, "run_in": "BEEF-vdW", "as_run": ["Energies in BEEF-vdW, by VASP. Each spread is one standard deviation over its ensemble of functionals, with the structures and densities held.", "The crystal was relaxed again in BEEF-vdW, and its volume grew by 4.6%."], "by_quantity": ["formation energy: BEEF-vdW, with its ensemble's spread"], "in_general": "The crystal, its elements and competing phases are relaxed in BEEF-vdW, a trained functional with an ensemble of variants (Wellendorff et al., 2012). Of our 124 nonmagnetic compounds, 65% had a measured enthalpy within one spread. BEEF-vdW's formation enthalpies were 0.18 eV per atom too shallow for insulators, 0.12 for carbides, nitrides and borides, and about right for intermetallics. The spread misses errors that all variants share, as in NiO. VASP gives the energies, their parts, forces and stresses, and ASE makes the ensemble's members from the parts. Our own scripts step the structures to their minima, take differences between phases, and work out the members' spread and shares."}, "notes": ["Energies in BEEF-vdW, by VASP. Each spread is one standard deviation over its ensemble of functionals, with the structures and densities held.", "It wasn't set against any competing phase."], "values": {"formation_energy_in_BEEF-vdW_in_eV_per_atom": -0.396, "spread_of_the_formation_energy_over_BEEF-vdW's_ensemble_in_eV_per_atom": 0.118}, "structure": {"cell": {"a": 3.183, "c": 5.183}, "sites": [["Ga", "2b", "1/3", "2/3", 0], ["N", "2b", "1/3", "2/3", 0.3769]], "relaxed_in": "r²SCAN", "starting_structure": "a calculated one from the Materials Project"}, "notes_on_the_results": {"notes": ["The crystal was relaxed again in BEEF-vdW, and its volume grew by 4.6%.", "Formation energy: −0.396 eV per atom, with a spread of 0.118, from α-Ga (space group Cmce) and N₂ molecules."], "on_the_method": {"uncertainty_of_the_calculation": {"formation energy": "0.12 eV per atom"}}}, "run_times": {"this_calculation": ["VASP, BEEF-vdW single point, 2 runs (4 atoms): 23 s (486 k-points) and 46 s (144 k-points, light settings) on 16 vCPUs.", "The learned potential PET-OMat, finite-difference Hessian to precondition DFT's relaxation (4 atoms): 8 s on 4 vCPUs (Intel Xeon).", "VASP, BEEF-vdW relaxation (4 atoms, 144 k-points, 4 steps): 31 s on 16 vCPUs (AMD EPYC).", "VASP, BEEF-vdW single point with its error ensemble, 3 runs: from 25 s (4 atoms, 486 k-points) to 3.0 min (2 atoms, 1 k-point) on 16 vCPUs, summing to 6.0 min.", "Together these used 2.0 vCPU-hours."]}}